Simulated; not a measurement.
{"formula": "MgCdPo2", "space_group": "R3m", "property": "effective masses", "method": {"name": "r²SCAN+rVV10 without spin–orbit coupling or phonons, as the bare bands' conductivity masses, averaged over each edge's carriers at 300 K", "program": "The DFT code and BoltzTraP2 26.3.1", "known_error": "In our tests on two lead chalcogenides, of whose gaps spin–orbit coupling takes much, masses without it were about four times the measured ones or more."}, "notes": ["A carrier's mass is the harmonic mean over directions.", "The distance to the next band is the least at one k-point, among the states within 0.1 eV of the edge.", "Spin–orbit coupling splits a degenerate valence top, and can make the holes' density-of-states mass lighter.", "The remaining notes are on the crystal's structure and ground state.", "Nearly all the compounds of Po from which the hull is built are copies of like elements' compounds, so a missing competing phase is likelier than usual.", "Without spin–orbit coupling, the gap in r²SCAN+rVV10 of a compound of Pb, Bi or Po can be far wider than the real one, as it is in PbTe and Bi₂Te₃.", "With spin–orbit coupling a gap in r²SCAN+rVV10 is usually too narrow, so it needn't be nearer the real one than the gap without."], "caution": "Some of these results are doubtful; see the notes after them.", "structure": {"cell": {"a": 4.719, "c": 23.04}, "sites": [["Mg", "3a", 0, 0, 0], ["Cd", "3a", 0, 0, 0.4985], ["Po", "3a", 0, 0, 0.3724], ["Po", "3a", 0, 0, 0.8753]], "relaxed_in": "r²SCAN+rVV10", "starting_structure": "a calculated one, made by putting other elements into a structure from the Materials Project or the Crystallography Open Database, with its cell estimated from like compounds, by learned potentials and a fit to DFT's volumes"}, "values": {"electron_mass_mₑ": 0.059, "electron_masses_by_direction_mₑ": {"in the ab plane": 0.055, "along c": 0.068}, "electron_density_of_states_mass_mₑ": 0.054, "effective_density_of_conduction_states_at_300_K_per_cm3": 3.2e+17, "conduction_bottom_at": "Γ", "distance_to_the_next_conduction_band_eV": 1.58, "hole_mass_mₑ": 0.63, "hole_masses_by_direction_mₑ": {"in the ab plane": 0.48, "along c": 1.6}, "hole_density_of_states_mass_mₑ": 1.5, "effective_density_of_valence_states_at_300_K_per_cm3": 4.5e+19, "valence_top_at": "Γ", "distance_to_the_next_valence_band_eV": 0.0}, "ground_state": {"method": "r²SCAN+rVV10", "program": "dft", "energy_above_hull_meV_per_atom": 4, "magnetic_order": "none"}, "notes_on_the_results": {"notes": ["Spin–orbit coupling, which is left out, takes much of HSE06's gap, so the real masses may be far from these, and even several times lighter.", "Two bands meet at the valence top, to within 5 meV.", "Spin–orbit coupling may invert these bands, which would make these masses false."]}, "run_times": {"this_property": ["r²SCAN+rVV10 single point with band energies, 3 runs (4 atoms, 196 k-points): from 15 s (bands at 1 k-point) to 45 s (bands at 149 k-points) on 4 vCPUs (Intel Xeon), summing to 86 s.", "r²SCAN+rVV10 single point with band energies, 4 runs (4 atoms, 196 k-points): from 17 s (bands at 320 k-points) to 26 s (bands at 256 k-points) on 16 vCPUs, summing to 90 s.", "BoltzTraP2, band interpolation and Boltzmann transport (4 atoms, 4 bands, 684 irreducible k-points): 25 s on 4 vCPUs (AMD EPYC).", "Together these used 31 vCPU-minutes."]}}